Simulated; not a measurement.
{"formula": "InRhF6", "space_group": "R-3", "property": "dielectric response", "method": {"name": "r²SCAN perturbation theory, at 0 K", "program": "dft", "known_error": "In our tests against measurements, in r²SCAN, electronic permittivities under 5, in transition metals' compounds, were typically 10% off (4 crystals), and static ones under 20 were 4% off (85, mostly measured at room temperature)."}, "notes": ["The indices and the reflectance, at normal incidence, hold well below the gap and above the vibrations, and the polarisability is by Clausius and Mossotti's relation. A single permittivity is a mean over directions, and the single index and the reflectance follow from the mean electronic permittivity. The principal indices are listed lowest first, and the birefringence is their spread.", "Tensors have x along a and y in the plane of a and b, and a Born tensor is that of the atom at its site's listed position, with a row for each direction of the field.", "The listed frequencies are harmonic, at Γ and transverse, with each degenerate set given once. Stability away from Γ wasn't calculated.", "The remaining notes are on the crystal's structure and ground state.", "In our tests on compounds of Rh, Ir, Pd, Pt or Au with oxygen or a halogen, the gap in r²SCAN was typically 30 to 50% narrower than HSE06's, which may itself be too wide."], "structure": {"cell": {"a": 5.056, "c": 14.168}, "sites": [["In", "3a", 0, 0, 0], ["Rh", "3b", 0, 0, 0.5], ["F", "18f", 0.0122, 0.3526, 0.2483]], "relaxed_in": "r²SCAN", "starting_structure": "a calculated one, made by putting other elements into a structure from the Materials Project or the Crystallography Open Database and relaxing it with the learned potential PET-OMat"}, "values": {"static_permittivity": 5.35, "electronic_permittivity": 2.88, "ionic_permittivity": 2.47, "refractive_index": 1.7, "principal_refractive_indices": [1.681, 1.681, 1.728], "birefringence": 0.048, "reflectance_below_the_gap": 0.067, "electronic_polarisability_Å3_per_formula_unit": 9.61, "static_permittivity_tensor": [[5.09, 0, 0], [0, 5.09, 0], [0, 0, 5.88]], "electronic_permittivity_tensor": [[2.82, 0, 0], [0, 2.82, 0], [0, 0, 2.99]], "born_charges_e": [{"site": "In", "mean": 3.61, "tensor": [[3.5, -0.54, 0], [0.54, 3.5, 0], [0, 0, 3.85]]}, {"site": "Rh", "mean": 2.84, "tensor": [[2.79, 0.38, 0], [-0.38, 2.79, 0], [0, 0, 2.93]]}, {"site": "F", "mean": -1.07, "tensor": [[-1.12, -0.41, 0.61], [-0.46, -0.97, 0.51], [0.59, 0.49, -1.13]]}], "infrared_active_frequencies_cm-1": [168, 173, 207, 247, 370, 377, 525, 529], "permittivity_that_each_adds": [0.65, 0.54, 0.07, 0.02, 0.01, 0.16, 0.39, 0.62], "other_optical_frequencies_cm-1": [144, 229, 270, 291, 526, 603], "highest_polar_longitudinal_frequency_cm-1": 624}, "ground_state": {"method": "r²SCAN", "program": "dft", "energy_above_hull_meV_per_atom": 19, "magnetic_order": "none"}, "notes_on_the_results": {"notes": ["Of the 2.47 that the ions add to the mean permittivity, 0.65 comes from the vibration at 168 cm⁻¹ (kinetic energy 56% F and 36% In), 0.62 from that at 529 cm⁻¹ (81% F and 17% Rh) and 0.54 from that at 173 cm⁻¹ (50% F and 45% In). The polar vibrations' mean frequency, weighted by what each adds and taken over inverse squares, is 227 cm⁻¹.", "The lowest optical vibration's kinetic energy is 100% F, and the highest one's 100% F.", "The structure's symmetry forbids piezoelectricity."]}, "run_times": {"this_property": ["r²SCAN DFPT Γ-point phonons, permittivity and Born charges with their ground state (8 atoms, 162 k-points, further k-points of its own for the field's response): 17 s on 16 vCPUs (AMD EPYC)."]}}